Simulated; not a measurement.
{"property": "capture of carriers at a defect's level", "host": "4H-SiC", "formula": "SiC", "space_group": "P6_3mc", "defect": "Cl on a site of C", "symbol": "Cl_C", "level": "(+1/0)", "lies_on": "the hexagonal site of C", "series": ["Capture at the levels of Cl_C in 4H-SiC", "Capture at the (+1/0) level of Cl_C in 4H-SiC, alone and with a neighbouring defect", "Capture at the (+1/0) level of defects on a site of C in 4H-SiC", "Capture at the (+1/0) level of Cl on a group-IV site, in several hosts"], "method": "Every value is calculated by DFT, and not measured, in our plane-wave PAW DFT code. Each is under its method's name: the screened hybrid HSE06; DD-r²SCAN, which is r²SCAN with a share of 1/ε∞ = 0.151 of unscreened exact exchange; the middle-range hybrid HISS; or plain r²SCAN, whose gap is too narrow. The cell has 160 sites, on r²SCAN's lattice, with a shifted 2×2×2 k-mesh and smooth cutoffs centred on 390 eV (HSE06, DD-r²SCAN, HISS and r²SCAN). Each charge's start came from a search of many sites, shapes and spins in r²SCAN and HSE06, on an earlier build. HSE06 relaxed those starts. To find two states that a downhill path joins, one charge's structure is then given the other charge and relaxed. Each method relaxed both states at those spins, and followed each along the line through the minima, with closed shells kept unpolarised. Lower electronic states were searched for at both minima's structures, and not at the other points. The points take a looser SCF tolerance than the default, which moved a test's energy by under 0.2 meV. Where the carrier leaves its orbital on the defect, the difference of the two curves is extended as a straight line. Levels have Kumagai and Oba's correction (Phys. Rev. B 89, 195205), and count from that method's own band edges. The ions beyond the cell are added, as a second vibration that a point charge displaces, to the relaxation energies, Huang–Rhys factors, light, barriers and cross-sections. Cross-sections follow Alkauskas, Yan and Van de Walle (Phys. Rev. B 90, 075202), on each method's anharmonic curves. All take HSE06's electron–phonon coupling with the bands within 26 meV of the edge, uncorrected for the cell's charge, and a point charge's Sommerfeld factor at HSE06's harmonic mean mass. That analysis is by our own code. There is no spin–orbit coupling, dispersion term, vibrational entropy or narrowing of the gap by vibrations.", "lab_check": {"result": "This kind missed most of the marks that were set before it was compared with measurements. Only its levels passed. The figures are HSE06's, mostly for Si, Ge and GaN, and no gate oxide or silicon nitride was checked.", "levels": "Passed in HSE06 and DD-r²SCAN, and missed in the other two. 55 of 57 were found, and missed by 0.13 eV on average (10% of the gap), and by up to 0.67. DD-r²SCAN's missed by 0.13, HISS's by 0.18 and r²SCAN's by 0.28. Differences within a host missed by 0.14 eV, which is 90% of their mean size, though those over 0.2 eV had the right sign in 93% of pairs. The only three in oxides (Ga₂O₃ and ZnO) were all about 0.4 eV too shallow (34 to 71% of their depth). HSE06's gaps of GaN and AlN are 8% too narrow, and the other hybrids' 5 to 16% too wide. Oxides' gaps may be further off.", "relaxation_energies": "Missed. 20 were too large by 0.17 eV on average (53% of the measured mean), as an offset and not a factor, and the other hybrids' were larger still. In GaN about 0.07 eV of that comes from how the measured ones are defined. Changes within a host were good to 28%, and those over 0.1 eV had the right sign in 96% of pairs. Ten phonon energies were 37% too low, largely as they leave out the ions beyond the cell.", "light": "Missed. All 16 energies were too low, by 0.45 eV on average (17%; DD-r²SCAN's missed by 12% and HISS's by 11%) and by up to 1.3 in ZnO, though changes over 0.2 eV within a host all had the right sign. Ten widths in GaN were within 11% on average, but their order was unreliable.", "cross_sections": "Missed badly. 30 of 44 got a value. The 16 that release under three times their relaxation energy were off by a median factor of 10, and by up to 10⁵. The other 14 were off by a median factor of about 6,000, and by up to 10¹⁰ or more, nearly all too low, as were all 7 at attractive centres.", "barriers": "Missed. The cross-sections' own had a value for only 11, which missed by 0.02 eV on average, or as much as their size. Of the 16 classical barriers on the curves, 8 were under 0.1 eV, and the rest were 0.12 to 2.3 eV. So a high barrier or a small cross-section here doesn't show that the real capture is slow."}, "known_error": "A random sample, of 69 levels of 25 defects, was repeated in HSE06 in a cell about twice as large, at one k-point. In gaps over 2 eV the levels moved by 0.3% of the gap on average, the relaxation energies by 1.5% of their mean and the barriers by 5% of theirs. In narrower gaps those were 1.3%, 7% and 27%, the last mostly in a few cases. Cross-sections typically moved under twofold, but at worst by over 10⁵ (in Ge). By the later, fuller set of those repeats, about one in nine distances between the minima, and one in seven Huang–Rhys factors, moved by 10% or more. Searching 26 crossings in all coordinates changed their barriers by about 20% of their mean, and lowered 5 by over 0.1 eV. In a small cell, VASP's HSE06 repeated 172 sums of the two relaxation energies to 0.3% of their mean in the wider gaps, and to 0.5% in the narrower. In one more it ended in another electronic state, and was 55% higher. A barrier that rests on an extended curve is rough. Searching 61 defects again, with three times the random moves, found a lower state at 7 of their 183 stable charges (4%).", "definitions": "Q is the mass-weighted distance along the straight line from the higher charge's minimum (x = 0) to the lower's (x = 1). A charge's relaxation energy is its energy at the other's structure above its own minimum. Its phonon energy is from the cell's curvature along Q about that minimum, and its Huang–Rhys factor counts the phonons in its relaxation. A barrier on the curves is the least classical energy at which the two states meet, with the carrier at its band's edge. Tunnelling or a crossing off the line can make a real activation energy far lower, and a repulsive centre's field adds to it. Marcus's is (released − λ)²/4λ, for the mean relaxation energy λ, where the two are within twofold. A capture is inverted if it releases more than the final charge's relaxation energy. Light's energies are vertical ones, between the level and that band's edge. They're given where they lie in the gap and both charges keep the carrier on the defect, and don't show that it glows. A width is at half height, for a Gaussian. It takes one vibration along the line for all those in the cell, and so is narrower than they would give wherever soft and stiff ones both take part. A cross-section is for direct capture by many phonons alone, into one final structure, and is the coefficient over √(3kT/m), with the density-of-states mass. It leaves out capture through excited or hydrogen-like states, other vibrations, Auger capture and light, so a real one can be far larger. The carrier is taken to be in its band, though many oxides trap holes by themselves. A host's atom between the sites, with an empty site beside it, has sometimes just swung aside by about 1 Å, with its bonds whole. A small v is a vacancy.", "notes_with_values_in_HSE06_unless_they_name_another_method": ["Some of these results are doubtful; see the notes after them."], "band_gap_eV": {"HSE06": 3.14, "DD-r²SCAN": 3.5, "HISS": 3.68, "r²SCAN": 2.61}, "level_above_valence_band_eV": {"HSE06": 2.52, "DD-r²SCAN": 2.59, "HISS": 2.87, "r²SCAN": 2.04}, "distance_between_the_minima_u½Å": {"HSE06": 1.48, "DD-r²SCAN": 1.53, "HISS": 1.54, "r²SCAN": 1.49}, "longest_move_of_an_atom_Å": {"HSE06": 0.26, "DD-r²SCAN": 0.26, "HISS": 0.27, "r²SCAN": 0.26}, "part_of_each_relaxation_energy_from_ions_beyond_the_cell_eV": 0.09, "states": [{"charge": 1, "net_spin_μB": 0, "structure_in_HSE06": "One Cl lies on a 4-fold site of C, with 4 Si at 2.25 to 2.62 Å. Of the host's other atoms, these have drawn together: Si–Si from 3.08 to 2.47 Å, Si–Si from 3.08 to 2.47 Å and Si–Si from 3.08 to 2.49 Å.", "relaxation_energy_eV": {"HSE06": 0.7, "DD-r²SCAN": 0.78, "HISS": 0.81, "r²SCAN": 0.66}, "phonon_energy_meV": {"HSE06": 51, "DD-r²SCAN": 53, "HISS": 53, "r²SCAN": 51}, "Huang_Rhys_factor": {"HSE06": 13.0, "DD-r²SCAN": 14.0, "HISS": 14.0, "r²SCAN": 12.0}}, {"charge": 0, "net_spin_μB": 1, "structure_in_HSE06": "One Cl lies on a 4-fold site of C, with 4 Si at 2.20 to 2.62 Å. Of the host's other atoms, these have drawn together: Si–Si from 3.08 to 2.48 Å, Si–Si from 3.08 to 2.48 Å and Si–Si from 3.08 to 2.50 Å.", "relaxation_is_a_rough_one_from_an_extended_curve_in": "r²SCAN", "relaxation_energy_eV": {"HSE06": 0.55, "DD-r²SCAN": 0.66, "HISS": 0.68, "r²SCAN": 0.58}, "phonon_energy_meV": {"HSE06": 47, "DD-r²SCAN": 50, "HISS": 51, "r²SCAN": 47}, "Huang_Rhys_factor": {"HSE06": 10.0, "DD-r²SCAN": 12.0, "HISS": 12.0, "r²SCAN": 11.0}}], "electron_capture": {"reaction": "Cl_C(+1) + e⁻ → Cl_C(0)", "centre": "attractive", "energy_released_eV": {"HSE06": 0.62, "DD-r²SCAN": 0.91, "HISS": 0.81, "r²SCAN": 0.56}, "barrier_rests_on_an_extended_curve_in": "HSE06, DD-r²SCAN, HISS and r²SCAN", "barrier_on_the_curves_eV": {"HSE06": 0.0, "DD-r²SCAN": 0.04, "HISS": 0.01, "r²SCAN": 0.0}, "Marcus's_barrier_eV": {"HSE06": 0.0, "DD-r²SCAN": 0.01, "HISS": 0.0, "r²SCAN": 0.0}, "emitted_light_eV": {"HSE06": 0.07, "DD-r²SCAN": 0.26, "HISS": 0.14}, "absorbed_light_that_frees_the_carrier_eV": {"HSE06": 1.33, "DD-r²SCAN": 1.69, "HISS": 1.62, "r²SCAN": 1.22}, "doubts_on_the_cross_section": "A value over 1.2e-13 cm² passes what s-wave scattering allows at 300 K, so it only shows that the capture is very fast.", "direct_multiphonon_cross_section_at_300_K_cm²": {"HSE06": 2.6e-13, "DD-r²SCAN": 1.3e-13, "HISS": 2.3e-13, "r²SCAN": 2.6e-13}, "its_range_among_the_hybrids_in_decades": 0.3, "in_HSE06": {"coupling_eV_per_u½Å": 0.085, "coupling_taken_at": "Cl_C(0)", "Sommerfeld_factor_at_300_K": 9.5, "coefficient_at_300_K_cm³_per_s": 5e-06, "cross_section_cm²": {"150 K": 5.4e-13, "450 K": 1.6e-13}, "its_activation_energy_near_300_K_eV": -0.03}}, "hole_capture": {"reaction": "Cl_C(0) + h⁺ → Cl_C(+1)", "centre": "neutral", "energy_released_eV": {"HSE06": 2.52, "DD-r²SCAN": 2.59, "HISS": 2.87, "r²SCAN": 2.04}, "barrier_rests_on_an_extended_curve_in": "HSE06, DD-r²SCAN and HISS", "barrier_on_the_curves_eV": {"HSE06": "over 0.6", "DD-r²SCAN": "over 0.6", "HISS": "over 0.6", "r²SCAN": "not found, as too few points count"}, "Marcus's_barrier_eV": {"HSE06": 1.43, "DD-r²SCAN": 1.22, "HISS": 1.52, "r²SCAN": 0.81}, "emitted_light_eV": {"HSE06": 1.81, "DD-r²SCAN": 1.81, "HISS": 2.06, "r²SCAN": 1.38}, "its_width_at_0_K_eV": {"HSE06": 0.45, "DD-r²SCAN": 0.47, "HISS": 0.5}, "absorbed_light_that_frees_the_carrier_eV": {"HSE06": 3.07, "DD-r²SCAN": 3.25, "HISS": 3.54}, "no_cross_section": "The curves give none."}, "agreement_between_methods": {"the_level_lies": {"in the gap's upper half": "HSE06, DD-r²SCAN, HISS and r²SCAN"}, "the_electron's_capture_is": {"inverted": "HSE06, DD-r²SCAN and HISS", "not inverted": "r²SCAN"}, "the_hole's_capture_is": {"inverted": "HSE06, DD-r²SCAN, HISS and r²SCAN"}, "range_of_λ_among_the_hybrids_as_percent_of_its_mean": 17}, "atoms_in_HSE06": {"orbital_that_takes_the_carrier": "By Löwdin's projections at x = 0.5 and one k-point, which can make like atoms differ, it has 34% on Si1 (mostly p), and 19% on the half of the atoms that is furthest from the defect.", "bonds_and_near_distances_that_change_most_Å_from_+1_to_0": ["Si1–Cl1 2.248 → 2.509", "Si1–Si6 2.860 → 2.635", "Si5–Si1 2.859 → 2.635", "Si1–Si4 2.857 → 2.634", "Si3–Cl1 2.257 → 2.204", "Cl1–Si2 2.251 → 2.199"], "columns": "atom | place at x = 0, in Å from the defect's middle | move to x = 1, in Å | moments at x = 0 and 1, in μB | Bader charges likewise", "nearest_atoms": ["Cl1 | 0.00 0.00 0.00 | 0.00 -0.01 0.01 | 0.00 0.02 | -0.91 -0.89", "Si1 | 0.00 -0.01 -2.25 | 0.00 0.00 -0.26 | 0.00 0.26 | 2.84 2.42", "Si2 | -1.83 -1.07 0.74 | 0.04 0.02 -0.01 | 0.00 0.00 | 2.84 2.85", "Si3 | 1.84 -1.08 0.74 | -0.04 0.02 -0.01 | 0.00 0.00 | 2.83 2.85", "Si4 | 0.00 1.79 -4.47 | 0.00 -0.02 0.02 | 0.00 0.07 | 2.86 2.84", "Si5 | -1.56 -0.91 -4.47 | 0.02 0.01 0.02 | 0.00 0.07 | 2.86 2.84", "Si6 | 1.55 -0.91 -4.47 | -0.02 0.01 0.02 | 0.00 0.07 | 2.86 2.84"]}, "curves_in_HSE06": {"columns": "x | Q in u½Å | the cell's energy in eV above its own minimum, of Cl_C(+1) | of Cl_C(0). Brackets mark a point that the curve leaves out, as one charge's electrons are changing their state there or before it, and a dash one that wasn't obtained.", "points": ["-1.66 | -2.45 | 2.653 | –", "-1.28 | -1.90 | 1.441 | –", "-0.89 | -1.32 | 0.633 | –", "-0.46 | -0.68 | 0.158 | (0.562)", "0.00 | 0.00 | 0.000 | (0.460)", "0.25 | 0.37 | 0.041 | 0.280", "0.50 | 0.74 | 0.161 | 0.132", "0.75 | 1.11 | 0.355 | 0.035", "1.00 | 1.48 | 0.616 | 0.000", "1.51 | 2.23 | (1.175) | 0.168", "1.95 | 2.87 | – | 0.625", "2.38 | 3.52 | – | (0.947)", "3.55 | 5.25 | – | (4.161)"]}, "host_crystal": {"primitive_cell_Å": ["3.0779 0.0000 0.0000", "-1.5390 2.6655 0.0000", "0.0000 0.0000 10.0772"], "supercell_matrix": [[0, 4, 0], [2, -1, -1], [-5, -2, 0]], "nearest_image_Å": 12.3, "means_over_directions_in_r²SCAN": {"optical_permittivity": 6.64, "static_permittivity": 10.0, "mean_longitudinal_optical_phonon_meV": 121}, "masses_of_one_band_and_valley_in_HSE06": {"electron": {"density_of_states": 0.35, "harmonic_mean": 0.34}, "hole": {"density_of_states": 1.6, "harmonic_mean": 0.68}}}, "notes_on_the_results": {"notes_with_values_in_HSE06_unless_they_name_another_method": ["In the search for starts Cl_C(+1) had another spin within 0.1 eV, so its spin is undecided.", "At the other charge's structure Cl_C(+1) has a lower electronic state than the one whose values are given: by 0.22 eV in HSE06 (net spin 2 μB), 0.35 eV in DD-r²SCAN (net spin 2 μB) and 0.28 eV in r²SCAN (net spin 2 μB).", "In HSE06 and r²SCAN the curves leave out one or more points at or between the minima, from where the energy or slope breaks from their trend, so barriers beyond that are less sure."]}, "run_times": ["HSE06 relaxation and search for lower electronic states in our DFT code, 3 runs (160 atoms): 20 to 29 s each on one H200.", "HSE06 in our DFT code: both charges' relaxations, the points of both curves, and the searches for lower electronic states (160 atoms): 192 s on one H200.", "HSE06 relaxation of the perfect supercell, and band edges in the primitive cell, in our DFT code (160 atoms): 12 s on one H200.", "HSE06 electron–phonon couplings with the band edges in our DFT code (160 atoms): 83 s on one H200.", "DD-r²SCAN in our DFT code: both charges' relaxations, the points of both curves, and the searches for lower electronic states (160 atoms): 239 s on one H200.", "DD-r²SCAN relaxation of the perfect supercell, and band edges in the primitive cell, in our DFT code (160 atoms): 15 s on one H100.", "HISS in our DFT code: both charges' relaxations, the points of both curves, and the searches for lower electronic states (160 atoms): 210 s on one H200.", "HISS relaxation of the perfect supercell, and band edges in the primitive cell, in our DFT code (160 atoms): 33 s on one H200.", "r²SCAN in our DFT code: both charges' relaxations, the points of both curves, and the searches for lower electronic states (160 atoms): 1,126 s on 32 vCPUs (AMD EPYC).", "r²SCAN relaxation of the perfect supercell, and band edges in the primitive cell, in our DFT code (160 atoms): 17 s on 32 vCPUs (AMD EPYC)."]}